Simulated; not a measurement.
{"formula": "V2RhIr5", "space_group": "Amm2", "property": "plasma frequency and Fermi velocity", "method": {"name": "r²SCAN", "program": "The DFT code and BoltzTraP2 26.3.1", "known_error": "In our tests on 28 metals, its plasma frequencies missed the measured ones by 13% in the median and were mostly too high, most of all in the magnets Fe and FeSn, at 1.7 and 2.6 times the measured."}, "notes": ["BoltzTraP2 interpolated the bands from 301 irreducible k-points. The sums over the Fermi surface are at 300 K, without spin–orbit coupling. The plasma frequency is Drude's, unscreened. All electrons are taken to have one mean free path λ, which isn't calculated. Correlations that make electrons heavier are left out."], "structure": {"cell": {"a": 4.319, "b": 5.426, "c": 9.364}, "sites": [["V", "2a", 0, 0, 0], ["V", "2b", 0.5, 0, 0.3319], ["Rh", "2a", 0, 0, 0.4984], ["Ir", "2b", 0.5, 0, 0.833], ["Ir", "4d", 0, 0.2482, 0.2493], ["Ir", "4e", 0.5, 0.2499, 0.0817]], "relaxed_in": "r²SCAN", "starting_structure": "a calculated one from the Open Quantum Materials Database"}, "values": {"plasma_frequency_eV": 4.7, "rms_fermi_velocity_1e5_m_per_s": 5.63, "resistivity_times_mean_free_path_1e-16_ohm_m2": 13.0, "lowest_plasma_frequency_eV": 4.45, "highest_plasma_frequency_eV": 5.12, "resistivity_times_mean_free_path_along_best_axis_1e-16_ohm_m2": 10.7, "resistivity_times_mean_free_path_along_worst_axis_1e-16_ohm_m2": 14.6}, "ground_state": {"method": "r²SCAN", "program": "dft", "energy_above_hull_meV_per_atom": 0, "magnetic_order": "none"}, "notes_on_the_results": {"notes": ["The plasma frequency is 5.12 eV along a, 4.51 along b and 4.45 along c, with a root mean square of 4.70. On their own k-mesh, these sums have 0.37 states per eV and atom at the Fermi level.", "The resistivity times λ is 10.7 × 10⁻¹⁶ Ω m² along a, 14.5 along b and 14.6 along c, with a harmonic mean of 13.0."]}, "run_times": {"this_property": ["r²SCAN single point with band energies (8 atoms, 420 k-points, bands at 135 k-points): 27 s on 4 vCPUs (AMD EPYC).", "r²SCAN single point with band energies, 2 runs (8 atoms, 420 k-points): 13 s (bands at 301 k-points) and 15 s (bands at 320 k-points) on 16 vCPUs (AMD EPYC).", "BoltzTraP2, band interpolation and Boltzmann transport, 2 runs (8 atoms, 9 bands): 8 s (135 irreducible k-points) and 10 s (301 irreducible k-points) on 4 vCPUs (AMD EPYC).", "Together these used 10 vCPU-minutes."]}}